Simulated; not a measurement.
{"formula": "Nb5Ru6In", "space_group": "P2/m", "property": "optical response and colour of a metal", "method": {"name": "r²SCAN", "program": "dft", "known_error": "In our tests on 21 metals, its reflectance near 633 nm missed the measured one by 4 percentage points in the median, but by 19 to 28 in copper, TiN and AuAl₂, and in an earlier test by 38 in VN."}, "notes": ["The spectrum is that of independent particles, without local fields or spin–orbit coupling. The free electrons' damping isn't calculated, but taken as 0.1 eV. The transitions between bands are smeared by 0.1 eV, and their lifetimes, which would smooth peaks and dips, are left out.", "A reflectance is a flat surface's at normal incidence, and the colour is that of its mirror reflection in daylight. They and ε are means over polarisations. The film is free-standing and has that mean ε, and the sunlight is AM1.5G. The sphere is far smaller than the wavelength, and a value for a range is a mean over photon energy.", "The lowest plasmon is taken as the first energy at which ε₁ rises through zero with an ε₂ under 2, or under 5 if that zero is sharp. The strongest peak of energy loss can lie far higher. Over 8 eV ε₁ often grazes zero, so the plasmon can be many eV wide, and another zero could have counted. Its energy hasn't been tested against measurement."], "values": {"unscreened_plasma_energy_of_free_electrons_eV": 3.06, "least_unscreened_plasma_energy_over_polarisations_eV": 2.48, "polarisation_of_plasmon_and_onset": "in the direction in which the crystal conducts best", "lowest_plasmon_eV": 23.2, "interband_onset_eV": null, "reflectance_percent": {"450 nm": 60, "550 nm": 59, "633 nm": 57, "650 nm": 57}, "permittivity_at_633_nm": {"ε1": 13, "ε2": 32}, "interband_ε2": {"0.5 eV": 83, "0.75 eV": 55, "1 eV": 39, "1.25 eV": 34, "1.5 eV": 32, "2 eV": 33, "3 eV": 30, "5 eV": 15}, "colour_CIELAB": {"L*": 81, "a*": 0, "b*": -1, "C*": 1}, "sunlight_absorbed_by_an_opaque_piece_percent": 40, "daylight_through_a_10_nm_film_percent": 12, "width_of_hyperbolic_range_eV": 0.0, "absorption_of_a_small_sphere_in_water_um2_per_um3": {"400 to 700 nm": 7.3, "700 to 1350 nm": 3.6}, "mean_interband_ε2_from_800_to_2500_nm": 46}, "structure": {"cell": {"a": 4.552, "b": 6.178, "c": 6.974, "beta": 103.78}, "sites": [["Nb", "1a", 0, 0, 0], ["Nb", "2m", 0.3169, 0, 0.673], ["Nb", "2n", 0.3212, 0.5, 0.675], ["Ru", "2j", 0.5, 0.2456, 0], ["Ru", "4o", 0.1947, 0.2514, 0.3486], ["In", "1b", 0, 0.5, 0]], "relaxed_in": "r²SCAN", "starting_structure": "a calculated one from the Alexandria database"}, "ground_state": {"method": "r²SCAN", "program": "dft", "energy_above_hull_meV_per_atom": 64, "magnetic_order": "none"}, "notes_on_the_results": {"notes": ["The free electrons' plasma energy is 3.06 eV (3.8 at 37° from a, 2.7 at 23° from c and 2.5 along b). The plasmon is given for light polarised in the direction in which the crystal conducts best. That polarisation's ε₁ first rises through zero at 1.14 eV, but with an ε₂ of 29 that is too damped to count as a plasmon. The lowest zero that is sharp, or has little loss, is the plasmon at 23.20 eV.", "For light polarised in the direction in which the crystal conducts best, the ε₂ of the transitions between bands is already over 1 at 0.3 eV, the lowest energy that is looked at, so no onset is given. A clear window, in which it stays under 1 just above the plasmon, is looked for only where the plasmon lies under 5 eV.", "At 633 nm, depending on the polarisation, the reflectance runs from 55 to 60%, a contrast of 5 points.", "The absorption of a small sphere of it in water has no strong, clear peak between 0.5 and 5 eV, but rises to 33 μm² per μm³ by 5 eV. The sphere's plasmon needs ε₁ near −3.5 and a small ε₂.", "From 0.57 eV to 1.15 eV, ε₁ is negative for one polarisation and positive for another, and that is the widest of several such stretches. But to count as hyperbolic it has to be larger in size than ε₂ in both, and no such range is 0.05 eV wide. Within that stretch it comes nearest at 0.98 eV, where ε is −12 + 37i at 50° from a and 14 + 43i along b."]}, "run_times": {"this_property": ["r²SCAN single point with independent-particle optics (12 atoms, 320 k-points, 160-point k-mesh for the optics, 202 bands, k·p interpolation between the k-points): 41 s on 16 vCPUs (AMD EPYC)."]}}